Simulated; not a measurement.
{"series": "Binding of Cl⁻, to give Mo(IV) with n × chloride, at a net charge of +4 − n", "what_changes": "the number of ligands, n", "about": "These values are gathered from the members' own records, and the series may have further members that aren't given here. A pair of members is compared in the methods that have both. The methods disagree on it if two put it in opposite orders, each by more than any stated margin, and it's otherwise too close to tell if one is within that margin. Signs are counted likewise. A percentage is null where the mean size is within the margin. Agreement between methods doesn't show that they're right.", "quantities": [{"quantity": "log₁₀ K of binding, with 12 outer waters", "methods_and_checks": ["Single points in def2-TZVPD and SMD water, with any CCSD(T) in a local approximation (DLPNO) and near its basis limit, on B3LYP-D4's structures and vibrations of the lowest forms that a learned potential proposed, at 25 °C. Any CCSD(T) has ωB97M-V's outer waters. All methods share their arrangements, which scatter by about 6 kJ/mol a solute, so small differences between members may be chance. Against 553 binding constants that were measured, or follow from measured constants, ωB97M-V's values with 12 outer waters were 2.5 powers of ten off on average (50% of their mean size), with a mean error of +1.8. The other methods' average misses were: PBE0-D3(BJ) 3.3, r²SCAN-D4 2.9, CCSD(T) 2.5 (on 131). Between like-charged cases that differ only in the ion or the ligand, the 2741 changes were off by 67% of their measured mean size, and 92% of the 1754 of a power of ten or more had the right sign. Within one oxidation state, the 2708 changes were off by 67% of their measured mean size, and 92% of the 1736 of a power of ten or more had the right sign. The check of ωB97M-V, whose marks were 2 powers of ten, 50% and 85%, was missed."], "members": [{"member": "n = 5", "note": "[MoCl₄(H₂O)₂] + Cl⁻ ⇌ [MoCl₅(H₂O)]⁻ + H₂O.", "ωB97M-V": -2.6, "PBE0-D3(BJ)": -3.1, "r²SCAN-D4": -4.2}, {"member": "n = 6", "note": "[MoCl₅(H₂O)]⁻ + Cl⁻ ⇌ [MoCl₆]²⁻ + H₂O. Its record lists a doubt.", "ωB97M-V": -5.4, "PBE0-D3(BJ)": -6.1, "r²SCAN-D4": -6.8}], "agreement": {"margin": 0.5, "all methods": {"on_each_member's_sign": {"agree": 2, "disagree": 0}, "on_each_pair's_order": {"agree": 1, "disagree": 0}}, "PBE0-D3(BJ) against ωB97M-V": {"on_each_member's_sign": {"agree": 2, "disagree": 0}, "on_each_pair's_order": {"agree": 1, "disagree": 0}, "mean_difference": -0.6, "mean_absolute_difference_as_percent_of_the_mean_size": 15.0, "mean_absolute_difference_in_changes_between_members_as_percent_of_their_mean_size": 7.1}, "r²SCAN-D4 against ωB97M-V": {"on_each_member's_sign": {"agree": 2, "disagree": 0}, "on_each_pair's_order": {"agree": 1, "disagree": 0}, "mean_difference": -1.5, "mean_absolute_difference_as_percent_of_the_mean_size": 37.5, "mean_absolute_difference_in_changes_between_members_as_percent_of_their_mean_size": 7.1}}}, {"quantity": "log₁₀ K of binding, with no outer waters", "methods_and_checks": ["Single points in def2-TZVPD and SMD water, with any CCSD(T) in a local approximation (DLPNO) and near its basis limit, on B3LYP-D4's structures and vibrations of the lowest forms that a learned potential proposed, at 25 °C. Each species' form was chosen by ωB97M-V, allowing for outer waters, and so needn't be its lowest without them, or in another method. Against 553 binding constants that were measured, or follow from measured constants, ωB97M-V's values with no outer waters were 9.3 powers of ten off on average (185% of their mean size), with a mean error of +9.3. The other methods' average misses were: PBE0-D3(BJ) 10.0, r²SCAN-D4 10.1, LC-ωPBE-D3(BJ) 10.4, CCSD(T) 9.1 (on 188). Between like-charged cases that differ only in the ion or the ligand, the 2741 changes were off by 121% of their measured mean size, and 93% of the 1754 of a power of ten or more had the right sign. Within one oxidation state, the 2708 changes were off by 120% of their measured mean size, and 93% of the 1736 of a power of ten or more had the right sign. The check of ωB97M-V, whose marks were 2 powers of ten, 50% and 85%, was missed."], "members": [{"member": "n = 5", "note": "[MoCl₄(H₂O)₂] + Cl⁻ ⇌ [MoCl₅(H₂O)]⁻ + H₂O.", "ωB97M-V": 7.6, "PBE0-D3(BJ)": 8.2, "r²SCAN-D4": 8.0, "LC-ωPBE-D3(BJ)": 8.1}, {"member": "n = 6", "note": "[MoCl₅(H₂O)]⁻ + Cl⁻ ⇌ [MoCl₆]²⁻ + H₂O. Its record lists a doubt.", "ωB97M-V": 4.8, "PBE0-D3(BJ)": 5.2, "r²SCAN-D4": 4.7, "LC-ωPBE-D3(BJ)": 5.1}], "agreement": {"margin": 0.5, "all methods": {"on_each_member's_sign": {"agree": 2, "disagree": 0}, "on_each_pair's_order": {"agree": 1, "disagree": 0}}, "PBE0-D3(BJ) against ωB97M-V": {"on_each_member's_sign": {"agree": 2, "disagree": 0}, "on_each_pair's_order": {"agree": 1, "disagree": 0}, "mean_difference": 0.5, "mean_absolute_difference_as_percent_of_the_mean_size": 8.1, "mean_absolute_difference_in_changes_between_members_as_percent_of_their_mean_size": 7.1}, "r²SCAN-D4 against ωB97M-V": {"on_each_member's_sign": {"agree": 2, "disagree": 0}, "on_each_pair's_order": {"agree": 1, "disagree": 0}, "mean_difference": 0.15, "mean_absolute_difference_as_percent_of_the_mean_size": 4.0, "mean_absolute_difference_in_changes_between_members_as_percent_of_their_mean_size": 17.9}, "LC-ωPBE-D3(BJ) against ωB97M-V": {"on_each_member's_sign": {"agree": 2, "disagree": 0}, "on_each_pair's_order": {"agree": 1, "disagree": 0}, "mean_difference": 0.4, "mean_absolute_difference_as_percent_of_the_mean_size": 6.5, "mean_absolute_difference_in_changes_between_members_as_percent_of_their_mean_size": 7.1}}}, {"quantity": "the product's shortest bond from the centre to that ligand, in Å", "methods_and_checks": ["B3LYP-D4 in C-PCM water, with no outer waters. Each species' form was chosen by ωB97M-V, allowing for outer waters, and so needn't be its lowest without them, or in another method."], "members": [{"member": "n = 5", "note": "In [MoCl₅(H₂O)]⁻.", "B3LYP-D4": 2.38}, {"member": "n = 6", "note": "In [MoCl₆]²⁻.", "B3LYP-D4": 2.418}]}]}